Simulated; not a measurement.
{"film": "Mo3Si", "face": "Mo₃Si(110)", "precursor": "MoF6", "co_reactants": ["SiH3Cl"], "about": "A calculated cycle of thermal atomic layer deposition (ALD), in growth on one face of the film itself, so it says nothing of nucleation on another material. Its values are calculated, and use a measurement only where they say so. The precursor and the process may never have been tried, and volatility wasn't calculated. * marks an adsorbed species, (g) a gas and (s) a solid. Formulas show which atoms are joined, and no multiple bonds.", "caveat": "In rev-vdW-DF2's tests of this slab with Cl, CO and an adatom, a finer k-mesh than the energies' moved an energy of adsorption by up to 0.008 eV (0.5%), a wider cell (where the site was the same) by 0.005 eV (0.3%), and more held layers by 0.05 eV (3.1%), where the percentages are of those energies' mean size.", "series": ["Thermal ALD on Mo₃Si(110) with SiH3Cl, in which the metal's precursor changes", "Thermal ALD on Mo₃Si(110) from MoF6, in which the co-reactant changes", "Thermal ALD from MoF6 and SiH3Cl, in which the film or its face changes"], "conditions": "MoF6 at 10 Pa for 2 s, then SiH3Cl at 100 Pa for 10 s, each followed by 5 s in vacuum.", "method": {"slab": "The slab was cut from the crystal at rev-vdW-DF2's lattice (a = 4.891 Å), and is 6.7 Å thick, with its lowest 44% of atoms held and Si outermost. In rev-vdW-DF2 it had the lowest surface energy of 15 endings of 5 low-index faces that aren't polar, each in its smallest cell, at chemical potentials midway between those of the film's equilibria with its two neighbouring solids.", "dft": "Plane-wave PAW DFT in our DFT code. Each adsorbed fragment and each step was calculated alone on a slab about 11 to 14 Å wide. Learned potentials proposed poses and paths, and rev-vdW-DF2 gave the structures and the adsorbates' harmonic vibrations. r²SCAN+rVV10, optB88-vdW and RPBE are single points on those. optB88-vdW is close kin to rev-vdW-DF2, so their agreement shows little. RPBE has no dispersion, and can leave a molecule unbound on those structures, which acts as a false barrier to its landing, so its kinetics means little for bulky precursors.", "network": "The steps were listed by rule: the loss of each ligand, the scissions of small fragments, chosen transfers of H and of ligands, and the ways to volatile products. A step outside that list may be faster. A metal complex or silane that any of our cycles doses is taken only in the pose in which it lands, even where a step makes it on the face. Some have a form that is lower by 0.2 to about 2 eV, so such a step can be far too slow.", "rates": "Harmonic transition-state theory, on the adsorbates' own modes less a saddle's lowest, with those under 50 cm⁻¹ raised to that, and ideal gases with their full entropy. There's no tunnelling, and equivalent paths count once. Diffusion and a molecule's landing in its adsorbed state are assumed to have no barrier. An atom joins or leaves a solid, with no barrier, as a bare adatom. On a flat face a lone one usually lies well above the solid, so the last ligand may leave more easily at a real step or island. A metal atom can also do so with one of the face's O, as at a kink, and in a further run with one halogen. Either can give etching, which may or may not be real. Where DFT's layers of a compound film's own elements, or of Al or Zn, gather into islands, atoms also pass straight between those and the solids, which can speed etching as well as growth, though a step's values are a lone adatom's. Other atoms first have to leave theirs.", "simulation": "Our own mean-field rate equations, with 15 sites a nm² and nothing fitted to measurements, ran from the clean face for up to 100 cycles. Residues can go on building up for thousands, so even a growth that isn't marked as still changing may later fall, or stop. By-products never return, one with a metal, Si or B but no C or H leaves no faster than its vapour pressure in that functional allows (where it isn't also a reactant, and the calculated solids and 100 Pa of O2 can make it up; RPBE's is often many powers of ten above the others', and can give false etching), and the face keeps its structure. In a cycle, residues stay on top and block the face, and a solid that their chemical potentials favour is only noted. The precursor was also run by itself, on the steps that all its cycles on this face share, and once more with its metal's carbides, nitrides, oxides and phosphides free to grow and one atomic layer of the film within reach. Any carbon of its own can also become graphite, with no barrier, in a third such run, and in no other. In those three its own O, and its N except on a nitride, are crowded as its other fragments are. No other solid has a surface of its own, so the model can miss the growth of an oxide that ends a real window. The cycles ended sooner only where they repeated exactly, or were very slow to integrate. Any others are marked as still changing if their deposit varied by over 5% plus 0.005 atoms a nm² in the last 30, unless they swing. A swing's mean can depend on the time steps. The metal and each calculated compound of the film's two elements can grow, with no barrier to nucleation or to mixing, though a bare metal atom reaches a compound only through its pure solid, and one atomic layer of the earlier film can react in each cycle, or in the whole of a reactant's run by itself. Many windows rest on that depth. Si or B that nothing takes up stays adsorbed, so its dose limits itself by assumption. Bare foreign adatoms that are under 1e-20 a site name no solid, unless the face also holds islands of them, or bare carbon chains.", "crowding": "A fragment's binding weakens as in DFT's layers of it, or of one with the same two or more atoms other than H, and steeply beyond the densest, which a small cell can make too sharp for a large ligand. Any other, and NH3, is raised by the layer's spreading pressure times its van der Waals footprint, and if it's volatile by at most its binding. Any attraction in DFT's layers is left out, unless single atoms gather into islands. A gas with a calculated vapour pressure counts as volatile above 1e-4 Pa, a sharp switch that can itself start or stop the growth. Only this cycle's own layers lend their curves, so another cycle on this face may crowd the same fragment differently. A molecule that may lie on top of the layer takes almost no room, so one that evaporates slowly can pile up past a layer. A metal complex's saddle is raised as its reactants are, and any other by the mean of its two sides. There are no hydrogen bonds between unlike species, so NH3 and H2O are hindered too much. In 5678 of our rev-vdW-DF2 calculations of a fragment or a saddle in a layer of another, made after this rule was chosen, the mean rise was 0.52 eV, and 0.80 eV by this rule, whose mean error was 0.50 eV (77% of the rises' mean size). 40% of those layers were of O, CO, Cl or F, and 75% on pure metals. A full layer can jam, since a step's products need their whole size in it, which can give a false lack of growth. Growth can be very sensitive to those sizes: making one residue 7% smaller cut one cycle's a hundredfold, and giving fragments that differ only in H their own sizes, in place of one, moved some onsets by over 200 K, in several functionals alike. The model also assumes that H crowds only H, that bare metal atoms crowd only each other, that a co-reactant's own O, N, halogen, Si, B, Al or Zn species crowd only each other (but for O beside a halide or oxide precursor), and that all the rest crowd each other. In DFT's layers those groups do crowd each other. The assumption stands in for a real layer's defects and for reactions on top of it, so the groups' amounts can add up to more than a real face holds. One further run has a single group."}, "checks_against_measurements": ["This model missed our pass mark against published processes (70% of each outcome right, and temperatures within 50 K, better than guessing their median and 75% in order). So did an earlier version, whose cases guided its changes. It ran at its own doses, on flat faces, and is fitted to no case, but wasn't built blind to any. Growth counted, self-limited or not, at any temperature that the paper tried, unless one foreign solid stayed favoured. The figures are rev-vdW-DF2's. Its new cases are too few for a pass. Of 6 processes that grew the metal, it grew it in 3, but all of those are just old cases with one more dose. In 6 that grew an oxide or a nitride, it grew no metal, but nothing else either. For 7 precursors, its temperatures of decomposition were a mean 219 K from the published ones (42% of the absolute temperature; +162 K with its sign), or 120 K (23%; +40 K) if their carbon can become graphite, against 85 K for guessing their median. Many of the published ones are only upper bounds, and one is disputed. On the old cases, which are no test of the changes, it grew the metal in 19 of the 24 that did (RPBE in 4, and rev-vdW-DF2 in 2 if every adsorbate crowds every other), and wrongly in 3 of the 11 that didn't. It was off by 78 K (16%; +58 K) in 18 lowest reported temperatures of growth, against 47 K for guessing, and by 267 K (50%; +255 K) in 8 of decomposition, or 126 K (24%; +37 K) with graphite, against 86 K. Temperatures outside 50 to 650 °C count as those ends, and without graphite 9 of the 15 precursors didn't decompose below 650 °C. Most of the processes that grew the metal burn the ligands of Ru, Rh or Ir, and none confirms the model's growth from a chloride, or of a silicide or an aluminide.", "Against the tabulated enthalpies of 26 whole reactions of 12 precursors (halides, carbonyls and RuO₄), for each molecule of precursor, the mean absolute error was 1.57 eV (47% of the mean size) in rev-vdW-DF2, 1.59 (47%) in r²SCAN+rVV10, 1.94 (57%) in optB88-vdW and 1.76 (52%) in RPBE. Every one was too far uphill in every method, so the methods' spread doesn't show this error. VASP repeated three of them in all but RPBE, and was a further 0.05 to 0.36 eV uphill (2% to 13% of the error). In rev-vdW-DF2, 93 differences between them of over 0.3 eV (5.1 on average) were 15% off, and 95% had the right sign. So rev-vdW-DF2 missed our pass mark (0.5 eV and 15%). For 3 that burn two precursors' ligands, the mean absolute error was 5.53 eV (8.9% of the mean size) in rev-vdW-DF2, 4.46 (7.1%) in r²SCAN+rVV10, 5.67 (9.1%) in optB88-vdW and 4.88 (7.8%) in RPBE. So rev-vdW-DF2 missed our pass mark (the same).", "Against 15 barriers of small molecules on Ru, Rh, Ir and NiAl, derived from measurements (three are those of functionals that match molecular beams, one of them RPBE), the mean absolute error was 0.41 eV (46% of the mean size) in rev-vdW-DF2, 0.50 (55%) in r²SCAN+rVV10, 0.35 (39%) in optB88-vdW and 0.16 (18%) in RPBE. On average rev-vdW-DF2 put the 7 from the gas 0.56 eV (77%) too low, the 5 splittings on the surface 0.29 eV (31%) too low and the 3 recombinations 0.28 eV (22%) too high. In rev-vdW-DF2, 29 differences between them of over 0.2 eV (0.87 on average) were 58% off, and 86% had the right sign. So rev-vdW-DF2 missed our pass mark (0.2 eV and 25%, with differences under 50% off and 85% right in sign). RPBE met it. Trends between faces are barely tested. No measured case had a halogen, a precursor or a large ligand, or was on Mo or a silicide.", "Against 9 binding energies of H, O and small molecules on Ru, Rh and Ir, derived from measurements, the mean absolute error was 0.33 eV (29% of the mean size) in rev-vdW-DF2, 0.49 (43%) in r²SCAN+rVV10, 0.33 (29%) in optB88-vdW and 0.29 (25%) in RPBE. In rev-vdW-DF2, all of them were too strong. RPBE's error is mostly that of NH₃ and two alkanes, which it binds too weakly or not at all. In rev-vdW-DF2, 7 differences between them of over 0.2 eV (0.61 on average) were 25% off, and 100% had the right sign. So rev-vdW-DF2 missed our pass mark (0.2 eV and 25%, with differences under 50% off and 85% right in sign). Trends between faces are barely tested. No measured case had a halogen, a precursor or a large ligand, or was on Mo or a compound."], "this_network": {"fragments": 50, "steps": {"with a saddle": 64, "with no saddle on their lowest proposed path": 3, "with an estimated top": 1, "dropped, since a fragment of theirs falls apart by itself": 2}, "layers": 9}, "how_steps_are_given": "Each functional's list is the reaction energy and the barrier (electronic, in eV), and log10 of the rate constant per second at 200, 300 and 400 °C. All are for the bare face, and count from reactants that lie apart, so crowding changes them. A rate is the constant times each reactant's coverage, and a landing's is for one site at its dose's pressure. The bonds and the prefactor are rev-vdW-DF2's, and the prefactor goes with the electronic barrier at 300 °C. The lists of fastest steps rank only scissions, chosen transfers and desorption, and not additions or most other reverse steps, which may be faster.", "cycle": {"simulation": "rev-vdW-DF2's at 250 °C", "outcome": "self-limited growth, off the film's composition; a dose converts or removes nearly all of the main solid within reach, so the amounts may depend on that assumed depth", "its last cycle's balance for each Mo atom, to two figures, without traces but with side reactions, which an endless supply of gas can make huge": "2.6 MoF6(g) + 7.2 SiH3Cl(g) → MoSi2(s) + 1.6 MoF5(g) + 0.28 SiCl4(g) + 0.12 SiCl3F(g) + 0.1 SiCl2F2(g) + 1.2 SiF4(g) + 0.56 SiHCl3(g) + 0.29 SiHF3(g) + 0.59 SiH2Cl2(g) + 1.3 SiCl2(g) + 0.72 SiF2(g) + 9.8 H2(g)", "route": "One closed route along that cycle's net flows, for one unit of MoSi2. Others run beside it, so its net reaction needn't be the balance.", "net": {"reaction": "MoF6(g) + 7 SiH3Cl(g) → MoSi2(s) + 3/2 SiF4(g) + 7/2 SiCl2(g) + 21/2 H2(g)", "electronic energy, and free energy at 200, 300 and 400 °C with each gas at 1 bar, in eV": {"rev-vdW-DF2": [-3.51, -8.02, -8.86, -9.71], "r²SCAN+rVV10": [-2.77, -7.29, -8.12, -8.97], "optB88-vdW": [-2.91, -7.43, -8.26, -9.11], "RPBE": [-2.72, -7.23, -8.07, -8.92]}, "agreement": "The functionals agree on the sign at 300 °C, where they differ by up to 0.79 eV, or 9% of its mean size.", "by_other_methods": {"about": "Enthalpy at 298 K, partly from measurement. The gases and the solid's free atoms are in each method, in Gaussians, with rev-vdW-DF2's vibrations. The atoms condense by their elements' measured enthalpies of sublimation (CRC Handbook, 2000), and a compound forms from its elements in rev-vdW-DF2. It has no spin–orbit coupling, whose lowering of a heavy atom would put deposition further downhill. No rate or simulation uses it. Against the tabulated enthalpies of 12 reductions of gaseous halides and oxides by H₂, the mean absolute error was 0.46 eV (20% of the mean size) in ωB97M-V, 0.55 (23%) in ωB97M(2) and 0.35 (15%) in CCSD(T). So ωB97M-V missed our pass mark (0.5 eV and 15%). On the 26 reactions by which the slabs' methods were checked, the mean absolute error was 0.72 eV (21% of the mean size) in ωB97M-V, 0.85 (25%) in ωB97M(2) and 0.32 (9.4%) in CCSD(T). On the 3 that burn ligands, the mean absolute error was 1.68 eV (2.7% of the mean size) in ωB97M-V, 1.68 (2.7%) in ωB97M(2) and 0.32 (2.1%) in CCSD(T) (on the 1 that gave a value). No scored case had Rh or Ir.", "enthalpy_at_25_°C_eV": {"CCSD(T)": -6.13, "ωB97M-V": -5.56, "ωB97M(2)": -4.91}}}, "doses": [{"dose": "MoF6", "sum": "MoF6(g) + 3/2 Si* → Mo(s) + 3/2 SiF4(g)", "steps": [{"step": "MoF6(g) → MoF6*", "rev-vdW-DF2": [-1.98, 0.0, 3.7, 3.7, 3.7], "r²SCAN+rVV10": [-2.59, 0.0, 3.7, 3.7, 3.7], "optB88-vdW": [-2.22, 0.0, 3.7, 3.7, 3.7], "RPBE": [-1.26, 0.0, 3.7, 3.7, 3.7]}, {"step": "MoF6* → MoF5* + F*", "rev-vdW-DF2": [-1.3, 0.56, 5.3, 6.4, 7.1], "r²SCAN+rVV10": [-1.1, 0.92, 1.5, 3.2, 4.4], "optB88-vdW": [-1.13, 0.66, 4.2, 5.5, 6.3], "RPBE": [-0.77, 1.03, 0.3, 2.2, 3.6], "bonds_at_the_saddle": "Mo–F 2.58 Å", "log10_prefactor": 11.3}, {"step": "MoF5* → MoF4* + F*", "note": "In DFT further bonds parted beyond its top.", "rev-vdW-DF2": [-0.73, 0.21, 11.0, 11.4, 11.7], "r²SCAN+rVV10": [-0.6, 0.23, 10.7, 11.2, 11.5], "optB88-vdW": [-0.73, 0.21, 10.9, 11.3, 11.6], "RPBE": [-0.98, 0.12, 12.0, 12.2, 12.3], "bonds_at_the_saddle": "Mo–F 2.96 Å", "log10_prefactor": 13.2}, {"step": "MoF4* → MoF3* + F*", "rev-vdW-DF2": [-0.45, 0.13, 11.2, 11.4, 11.6], "r²SCAN+rVV10": [-0.43, 0.14, 11.1, 11.3, 11.5], "optB88-vdW": [-0.45, 0.13, 11.2, 11.4, 11.6], "RPBE": [-0.55, 0.16, 10.8, 11.1, 11.3], "bonds_at_the_saddle": "Mo–F 3.04 Å", "log10_prefactor": 12.6}, {"step": "MoF3* → MoF2* + F*", "note": "In DFT further bonds parted beyond its top.", "rev-vdW-DF2": [-0.08, 0.08, 12.7, 12.9, 13.0], "r²SCAN+rVV10": [0.05, 0.09, 12.6, 12.8, 12.9], "optB88-vdW": [-0.08, 0.1, 12.5, 12.7, 12.8], "RPBE": [-0.26, 0.0, 13.0, 13.1, 13.1], "bonds_at_the_saddle": "Mo–F 2.54 Å", "log10_prefactor": 13.6}, {"step": "MoF2* → MoF* + F*", "rev-vdW-DF2": [-0.5, 0.07, 11.7, 11.8, 11.9], "r²SCAN+rVV10": [-0.52, 0.09, 11.5, 11.6, 11.7], "optB88-vdW": [-0.49, 0.08, 11.6, 11.8, 11.9], "RPBE": [-0.54, 0.09, 11.5, 11.6, 11.8], "bonds_at_the_saddle": "Mo–F 1.99 Å", "log10_prefactor": 12.4}, {"step": "MoF* → Mo* + F*", "rev-vdW-DF2": [0.46, 1.07, 0.5, 2.5, 3.9], "r²SCAN+rVV10": [0.5, 1.11, 0.0, 2.1, 3.6], "optB88-vdW": [0.44, 1.01, 1.1, 3.0, 4.3], "RPBE": [0.49, 1.1, 0.2, 2.3, 3.7], "bonds_at_the_saddle": "Mo–F 4.24 Å", "log10_prefactor": 11.9}, {"step": "Si* + F* → SiF*", "times": "3/2", "rev-vdW-DF2": [0.08, 0.58, 6.3, 7.4, 8.2], "r²SCAN+rVV10": [0.03, 0.66, 5.4, 6.7, 7.5], "optB88-vdW": [0.04, 0.57, 6.4, 7.5, 8.2], "RPBE": [0.02, 0.62, 5.8, 7.0, 7.8], "bonds_at_the_saddle": "F–Si 1.85 Å", "log10_prefactor": 12.5}, {"step": "SiF* + F* → SiF2*", "times": "3/2", "rev-vdW-DF2": [-0.15, 0.45, 7.6, 8.4, 9.0], "r²SCAN+rVV10": [-0.18, 0.47, 7.3, 8.2, 8.8], "optB88-vdW": [-0.2, 0.46, 7.5, 8.3, 8.9], "RPBE": [-0.13, 0.52, 6.8, 7.8, 8.4], "bonds_at_the_saddle": "F–Si 1.85 Å", "log10_prefactor": 12.3}, {"step": "SiF2* + F* → SiF3*", "times": "3/2", "rev-vdW-DF2": [-0.35, 0.08, 11.5, 11.7, 11.8], "r²SCAN+rVV10": [-0.41, 0.11, 11.2, 11.4, 11.6], "optB88-vdW": [-0.4, 0.08, 11.5, 11.6, 11.7], "RPBE": [-0.32, 0.17, 10.6, 10.9, 11.1], "bonds_at_the_saddle": "Si–F 2.72 Å", "log10_prefactor": 12.4}, {"step": "SiF3* + F* → SiF4*", "times": "3/2", "rev-vdW-DF2": [0.43, 1.08, 0.5, 2.5, 3.9], "r²SCAN+rVV10": [0.26, 1.06, 0.8, 2.7, 4.1], "optB88-vdW": [0.44, 1.1, 0.4, 2.4, 3.8], "RPBE": [0.26, 1.31, -1.9, 0.5, 2.2], "bonds_at_the_saddle": "Si–F 2.03 Å", "log10_prefactor": 12.0}, {"step": "SiF4* → SiF4(g)", "times": "3/2", "rev-vdW-DF2": [0.21, 0.21, 13.0, 13.1, 13.1], "r²SCAN+rVV10": [0.28, 0.28, 12.4, 12.7, 12.9], "optB88-vdW": [0.29, 0.29, 12.2, 12.6, 12.8], "RPBE": [-0.1, 0.0, 13.0, 13.1, 13.1], "log10_prefactor": 15.0}, {"step": "Mo* → Mo(s)", "reaction_energy_eV": {"rev-vdW-DF2": -1.19, "r²SCAN+rVV10": -1.27, "optB88-vdW": -1.19, "RPBE": -1.09}}]}, {"dose": "SiH3Cl", "sum": "Mo(s) + 7 SiH3Cl(g) → MoSi2(s) + 7/2 SiCl2(g) + 21/2 H2(g) + 3/2 Si*", "steps": [{"step": "SiH3Cl(g) → SiH3Cl*", "times": "7", "rev-vdW-DF2": [-1.57, 0.0, 5.0, 5.0, 4.9], "r²SCAN+rVV10": [-1.69, 0.0, 5.0, 5.0, 4.9], "optB88-vdW": [-1.43, 0.0, 5.0, 5.0, 4.9], "RPBE": [-0.9, 0.0, 5.0, 5.0, 4.9]}, {"step": "SiH3Cl* → SiH2Cl* + H*", "times": "7", "rev-vdW-DF2": [0.25, 0.25, 10.6, 11.1, 11.5], "r²SCAN+rVV10": [0.32, 0.32, 9.9, 10.6, 11.0], "optB88-vdW": [0.27, 0.27, 10.5, 11.0, 11.4], "RPBE": [0.29, 0.29, 10.2, 10.8, 11.2], "bonds_at_the_saddle": "Si–H 2.34 Å", "log10_prefactor": 13.4}, {"step": "SiH2Cl* → SiHCl* + H*", "times": "7", "rev-vdW-DF2": [0.09, 0.12, 12.2, 12.3, 12.5], "r²SCAN+rVV10": [0.01, 0.02, 13.0, 13.1, 13.1], "optB88-vdW": [0.2, 0.22, 11.0, 11.4, 11.7], "RPBE": [0.14, 0.14, 11.6, 11.9, 12.1], "bonds_at_the_saddle": "Si–H 2.25 Å", "log10_prefactor": 13.4}, {"step": "SiHCl* → SiCl* + H*", "times": "7", "rev-vdW-DF2": [0.21, 0.21, 10.8, 11.3, 11.6], "r²SCAN+rVV10": [0.2, 0.2, 11.0, 11.4, 11.7], "optB88-vdW": [0.26, 0.26, 10.3, 10.8, 11.2], "RPBE": [0.26, 0.26, 10.3, 10.8, 11.2], "bonds_at_the_saddle": "Si–H 2.40 Å", "log10_prefactor": 13.1}, {"step": "SiCl* → Cl* + Si*", "times": "7/2", "rev-vdW-DF2": [-0.14, 0.24, 10.0, 10.4, 10.7], "r²SCAN+rVV10": [-0.07, 0.36, 8.7, 9.3, 9.8], "optB88-vdW": [-0.07, 0.27, 9.6, 10.1, 10.5], "RPBE": [0.12, 0.39, 8.4, 9.1, 9.6], "bonds_at_the_saddle": "Si–Cl 2.30 Å", "log10_prefactor": 12.5}, {"step": "SiCl* + Cl* → SiCl2*", "times": "7/2", "rev-vdW-DF2": [-0.01, 0.41, 8.0, 8.8, 9.3], "r²SCAN+rVV10": [0.02, 0.48, 7.3, 8.2, 8.8], "optB88-vdW": [-0.05, 0.39, 8.2, 9.0, 9.5], "RPBE": [0.03, 0.33, 8.8, 9.5, 9.9], "bonds_at_the_saddle": "Cl–Si 2.25 Å", "log10_prefactor": 12.4}, {"step": "SiCl2* → SiCl2(g)", "times": "7/2", "rev-vdW-DF2": [2.38, 2.38, -7.2, -3.0, -0.1], "r²SCAN+rVV10": [2.67, 2.67, -10.4, -5.6, -2.3], "optB88-vdW": [2.33, 2.33, -6.7, -2.6, 0.3], "RPBE": [1.65, 1.65, 0.5, 3.3, 5.3], "log10_prefactor": 17.9}, {"step": "3 Mo(s) + Si* → Mo3Si(s)", "times": "1/3", "reaction_energy_eV": {"rev-vdW-DF2": -0.87, "r²SCAN+rVV10": -1.03, "optB88-vdW": -0.8, "RPBE": -0.95}}, {"step": "5/4 Mo3Si(s) + Si* → 3/4 Mo5Si3(s)", "times": "4/15", "reaction_energy_eV": {"rev-vdW-DF2": -0.36, "r²SCAN+rVV10": -0.43, "optB88-vdW": -0.37, "RPBE": -0.46}}, {"step": "1/7 Mo5Si3(s) + Si* → 5/7 MoSi2(s)", "times": "7/5", "reaction_energy_eV": {"rev-vdW-DF2": -0.2, "r²SCAN+rVV10": -0.25, "optB88-vdW": -0.17, "RPBE": -0.26}}, {"step": "2 H* → H2*", "times": "21/2", "rev-vdW-DF2": [-0.2, 0.04, 13.0, 13.1, 13.1], "r²SCAN+rVV10": [-0.16, 0.1, 13.0, 13.1, 13.1], "optB88-vdW": [-0.27, 0.0, 13.0, 13.1, 13.1], "RPBE": [-0.3, 0.0, 13.0, 13.1, 13.1], "bonds_at_the_saddle": "H–H 1.39 Å", "log10_prefactor": 13.4}, {"step": "H2* → H2(g)", "times": "21/2", "rev-vdW-DF2": [0.38, 0.38, 11.6, 12.2, 12.5], "r²SCAN+rVV10": [0.45, 0.45, 10.9, 11.5, 12.0], "optB88-vdW": [0.32, 0.32, 12.2, 12.6, 12.9], "RPBE": [0.16, 0.16, 13.0, 13.1, 13.1], "log10_prefactor": 15.5}]}]}, "competing_reactions": {"fastest_steps_of_each_reactant_and_ligand": {"MoF6*": [{"step": "MoF6* + SiH3* → MoF5* + SiH3F*", "note": "Its top is the highest of several saddles. In DFT further bonds parted beyond its top.", "rev-vdW-DF2": [-1.59, 0.51, 5.7, 6.7, 7.4], "r²SCAN+rVV10": [-1.41, 0.58, 5.0, 6.1, 6.9], "optB88-vdW": [-1.45, 0.54, 5.4, 6.4, 7.2], "RPBE": [-1.05, 1.07, -0.2, 1.8, 3.2], "bonds_at_the_saddle": "Mo–F 2.04 Å, F–Si 2.13 Å", "log10_prefactor": 11.2}, {"step": "MoF6* → MoF5* + F*", "values": "as above"}, {"step": "MoF6* + Si* → MoF5* + SiF*", "rev-vdW-DF2": [-1.22, 0.73, 4.2, 5.5, 6.5], "r²SCAN+rVV10": [-1.07, 0.99, 1.4, 3.3, 4.6], "optB88-vdW": [-1.09, 0.78, 3.7, 5.2, 6.2], "RPBE": [-0.75, 1.11, 0.2, 2.2, 3.7], "bonds_at_the_saddle": "Mo–F 2.15 Å, F–Si 2.27 Å", "log10_prefactor": 12.0}, {"step": "MoF6* → MoF6(g)", "rev-vdW-DF2": [1.98, 1.98, -5.2, -1.6, 0.8], "r²SCAN+rVV10": [2.59, 2.59, -11.7, -7.0, -3.8], "optB88-vdW": [2.22, 2.22, -7.8, -3.8, -1.0], "RPBE": [1.26, 1.26, 2.5, 4.7, 6.2], "log10_prefactor": 15.7}], "SiH3Cl*": [{"step": "SiH3Cl* → SiH2Cl* + H*", "values": "as above"}, {"step": "SiH3Cl* → SiH3* + Cl*", "rev-vdW-DF2": [0.08, 0.22, 10.4, 10.8, 11.0], "r²SCAN+rVV10": [0.09, 0.23, 10.2, 10.6, 10.9], "optB88-vdW": [0.13, 0.24, 10.1, 10.6, 10.9], "RPBE": [0.23, 0.29, 9.6, 10.1, 10.5], "bonds_at_the_saddle": "Si–Cl 2.63 Å", "log10_prefactor": 12.7}, {"step": "SiH3Cl* → SiH3Cl(g)", "rev-vdW-DF2": [1.57, 1.57, 0.6, 3.4, 5.3], "r²SCAN+rVV10": [1.69, 1.69, -0.7, 2.4, 4.5], "optB88-vdW": [1.43, 1.43, 2.0, 4.6, 6.4], "RPBE": [0.9, 0.9, 7.8, 9.3, 10.4], "log10_prefactor": 17.2}]}, "the_precursor_alone": {"about": "One dose and purge of the precursor on the clean face at 400 °C, in rev-vdW-DF2's simulation.", "gases_given_off_less_taken_up_per_nm2": {"MoF6(g)": -9.8, "MoF5(g)": 5.2, "SiF4(g)": 3.8, "MoF4(g)": 0.13}, "left_on_each_nm2": {"F*": 18}, "one_of_its_routes": "MoF6(g) → MoF5(g) + F*", "steps": [{"step": "MoF6(g) → MoF6*", "values": "as above"}, {"step": "MoF6* → MoF5* + F*", "values": "as above"}, {"step": "MoF5* → MoF5(g)", "rev-vdW-DF2": [2.89, 2.89, -10.7, -5.5, -1.9], "r²SCAN+rVV10": [3.13, 3.13, -13.2, -7.6, -3.7], "optB88-vdW": [2.91, 2.91, -11.0, -5.7, -2.1], "RPBE": [1.48, 1.48, 4.3, 6.9, 8.6], "log10_prefactor": 19.9}]}, "by_thermodynamics": {"about": "Each reactant's most favourable overall reaction by itself or with the film, whatever its rate, among the calculated solids and this network's gases, by rev-vdW-DF2's free energy at 300 °C.", "MoF6": {"reaction": "3/2 Mo3Si(s) + MoF6(g) → 11/2 Mo(s) + 3/2 SiF4(g)", "electronic energy, and free energy at 200, 300 and 400 °C with each gas at 1 bar, in eV": {"rev-vdW-DF2": [-4.13, -4.45, -4.52, -4.59], "r²SCAN+rVV10": [-4.44, -4.76, -4.83, -4.9], "optB88-vdW": [-4.38, -4.7, -4.77, -4.84], "RPBE": [-3.94, -4.26, -4.34, -4.4]}, "agreement": "The functionals agree on the sign at 300 °C, where they differ by up to 0.49 eV, or 11% of its mean size."}, "SiH3Cl": {"reaction": "15/16 Mo3Si(s) + SiH3Cl(g) → 9/16 Mo5Si3(s) + 1/4 SiCl4(g) + 3/2 H2(g)", "electronic energy, and free energy at 200, 300 and 400 °C with each gas at 1 bar, in eV": {"rev-vdW-DF2": [-0.74, -1.08, -1.14, -1.2], "r²SCAN+rVV10": [-0.75, -1.09, -1.15, -1.21], "optB88-vdW": [-0.6, -0.94, -1.0, -1.06], "RPBE": [-0.57, -0.91, -0.97, -1.04]}, "agreement": "The functionals agree on the sign at 300 °C, where they differ by up to 0.18 eV, or 17% of its mean size."}}, "decomposition_in_the_gas": {"method": "Single points in Gaussian bases in our DFT code, on PBE0-D3(BJ) structures, for the single steps that a search with the learned potential OrbMol-v2 found likeliest. Saddles have transition-state theory's rates, and bonds that break without one a ceiling, from rejoining at every collision. The rates are for 10 Pa of the vapour in 100 Pa of N2, and are forward ones alone, so less is lost where the products rejoin. Surfaces, chains and routes of several steps aren't counted, and can be far faster. Against 5 measured rates of silanes' and aluminium alkyls' eliminations at high pressure, the rates were off by a mean factor of 18.1 in ωB97M-V, 19.8 in PBE0-D3(BJ) and 86.0 in r²SCAN-D4. As free-energy barriers, in ωB97M-V, 8 differences between them of over 0.2 eV (0.68 on average) were 29% off, and 100% had the right sign. So ωB97M-V missed our pass mark (tenfold, with differences under 50% off and 85% right in sign). No transition metal's rate was checked, nor the slowing at low pressure. These rates aren't in the simulation.", "MoF6": {"fastest_at_400_°C": "MoF6 → MoF5 + F", "log10 of a ceiling on the calculated channels' forward rate per second at 200, 300 and 400 °C": {"ωB97M-V": [-19.4, -12.8, -8.2], "PBE0-D3(BJ)": [-20.0, -13.2, -8.6], "r²SCAN-D4": [-26.0, -18.2, -12.8], "ωB97M(2)": [-21.4, -14.5, -9.6], "CCSD(T)": [-19.9, -13.2, -8.6]}}, "SiH3Cl": {"fastest_at_400_°C": "SiH3Cl → SiHCl + H2", "log10 of the calculated channels' forward rate per second at 200, 300 and 400 °C": {"ωB97M-V": [-16.1, -11.2, -7.7], "PBE0-D3(BJ)": [-14.9, -10.2, -6.9], "r²SCAN-D4": [-14.4, -9.8, -6.6], "ωB97M(2)": [-17.2, -12.1, -8.5], "CCSD(T)": [-16.5, -11.5, -8.0]}}}}, "simulated_growth": {"about": "Simulated every 25 °C. Growth is the metal's atoms a nm² in the last cycle, and counts from 0.15. It's unlimited, as in chemical vapour deposition, if it's over 30 or if a dose of the precursor by itself still deposits over a quarter as much after 200 to 1,900 s of it, on the shared steps, which lack any traps or routes that this cycle's add. That deposit may then still be changing, by tenfold or more. What one reactant deposits otherwise is named at about that share, and etching is a net loss of the metal. Such rates assume an endless supply of gas. Self-limited growth needn't be saturated, since the cycle may clear the residues that stop a reactant by itself. A window is where growth is self-limited, the metal's share of the deposit is within 9 at.% of the film's, the precursor doesn't go on depositing with its residues, and no foreign solid is named. One is named only if it's favoured at the end of every dose (in unlimited growth, of the precursor's), among the elements and the incomplete set of compounds, nearly all binary, that were calculated. The face also has to hold over one atom a nm² of each of its foreign elements, even if only in whole ligands, so a solid may be favoured within a window too. Of several, the one that gains most for each of its atoms is named, though another may be more stable. All four functionals put every checked deposition from a halide, a carbonyl or RuO4 too far uphill, by about half of its enthalpy's mean size, so a lack of growth, or etching, may be false even where they agree.", "doubt": "MoF4 leaves as fast as its vapour pressure in the model allows at 225 °C in r²SCAN+rVV10. That rate is an upper bound, and the pressure can be several powers of ten off, so any etching, onset or end of growth there is unsure. In rev-vdW-DF2 at 175 to 400 °C a dose converts or removes nearly all of the main solid in the one layer within reach, so with a deeper reach it might go on. Near or below the simulated amounts of F*, DFT's layers rebuild the face or react, so their saturation is unsure, and a real face may go on reacting.", "rev-vdW-DF2": {"°C": [100, 150, 200, 250, 300, 350, 400], "Mo in a cycle": [0.33, 6.6, 15, 14, 15, 16, 18], "Si in a cycle": [0.66, 13, 30, 29, 31, 33, 35], "Mo from the precursor alone": [0, 0, 0, 0, 0, 0, 0], "at_75_°C_where_the_cycles_give_no_growth": {"left_on_each_nm2": {"Si*": 18, "MoF*": 5.3, "SiCl*": 0.063}, "most_limiting_step": "MoF* → Mo* + F*, in the dose and purge of SiH3Cl. Its barrier on the bare face is 1.07 eV. Made ten times faster both ways, it raises the growth a few cycles later from 0.031 to 0.3, the most of 17 tried that pile up no residue. Over the last 20 of 200 more cycles the mean growth is 0.3 with that haste, and 0.031 without. It makes a bare adatom, which real growth may not need."}}, "r²SCAN+rVV10": {"outcomes": {"50 to 100 °C": "no growth of Mo3Si", "125 to 175 °C": "self-limited growth, off the film's composition", "200 to 650 °C": "self-limited growth, off the film's composition; a dose converts or removes nearly all of the main solid within reach, so the amounts may depend on that assumed depth"}, "°C": [100, 150, 200, 250, 300, 350, 400], "Mo in a cycle": [0.081, 3.5, 16, 13, 13, 15, 17], "Si in a cycle": [0.16, 6.9, 31, 25, 26, 29, 34], "Mo from the precursor alone": [0, 0, 0, 0, 0, 0, 0], "at_100_°C_where_the_cycles_give_no_growth": {"left_on_each_nm2": {"Si*": 16, "MoF*": 5.2, "SiCl*": 0.64}, "most_limiting_step": "MoF* → Mo* + F*, in the dose and purge of SiH3Cl. Its barrier on the bare face is 1.11 eV. Made ten times faster both ways, it raises the growth a few cycles later from 0.081 to 0.71, the most of 24 tried that pile up no residue. Over the last 20 of 200 more cycles the mean growth is 0.71 with that haste, and 0.081 without. It makes a bare adatom, which real growth may not need."}}, "optB88-vdW": {"outcomes": {"50 °C": "no growth of Mo3Si", "75 to 125 °C": "self-limited growth, off the film's composition", "150 to 550 °C": "self-limited growth, off the film's composition; a dose converts or removes nearly all of the main solid within reach, so the amounts may depend on that assumed depth", "575 to 650 °C": "etching; a dose converts or removes nearly all of the main solid within reach, so the amounts may depend on that assumed depth"}, "°C": [100, 150, 200, 250, 300, 350, 400], "Mo in a cycle": [1.7, 13, 14, 14, 16, 17, 17], "Si in a cycle": [3.4, 25, 27, 29, 31, 33, 35], "Mo from the precursor alone": [0, 0, 0, 0, 0, 0, 0], "at_50_°C_where_the_cycles_give_no_growth": {"left_on_each_nm2": {"Si*": 17, "MoF*": 5.3, "SiCl*": 0.23}, "most_limiting_step": "MoF* → Mo* + F*, in the dose and purge of SiH3Cl. Its barrier on the bare face is 1.01 eV. Made ten times faster both ways, it raises the growth a few cycles later from 0.015 to 0.15, the most of 17 tried that pile up no residue. Over the last 20 of 200 more cycles the mean growth is 0.15 with that haste, and 0.015 without. It makes a bare adatom, which real growth may not need."}}, "RPBE": {"outcomes": {"50 to 125 °C": "no growth of Mo3Si", "150 to 175 °C": "self-limited growth, off the film's composition", "200 to 650 °C": "self-limited growth, off the film's composition; a dose converts or removes nearly all of the main solid within reach, so the amounts may depend on that assumed depth"}, "°C": [100, 150, 200, 250, 300, 350, 400], "Mo in a cycle": [0.025, 0.83, 7.5, 8.6, 10, 9.2, 8.9], "Si in a cycle": [0.051, 1.7, 15, 17, 20, 18, 18], "Mo from the precursor alone": [0.0053, 0, 0, 0, 0, -0.005, -0.017], "at_125_°C_where_the_cycles_give_no_growth": {"left_on_each_nm2": {"Si*": 12, "MoF*": 0.59}, "most_limiting_step": "MoF6* → MoF5* + F*, in the dose and purge of MoF6. Its barrier on the bare face is 1.03 eV. Made ten times faster both ways, it raises the growth a few cycles later from 0.15 to 0.57, the most of 17 tried that pile up no residue. Over the last 20 of 200 more cycles the mean growth is 0.58 with that haste, and 0.15 without."}}, "rev-vdW-DF2, if every adsorbate crowds every other": {"50 to 525 °C": "no growth of Mo3Si", "550 to 650 °C": "etching; a dose converts or removes nearly all of the main solid within reach, so the amounts may depend on that assumed depth"}, "rev-vdW-DF2, if a metal atom can join or leave the film with one halogen, as at a kink": {"50 to 400 °C": "self-limited growth, off the film's composition; a dose converts or removes nearly all of the main solid within reach, so the amounts may depend on that assumed depth", "425 to 650 °C": "etching; a dose converts or removes nearly all of the main solid within reach, so the amounts may depend on that assumed depth"}}, "one_simulated_cycle": {"about": "Cycle 5 of rev-vdW-DF2's simulation at 250 °C, on each nm². Only the largest amounts are given.", "doses": [{"dose": "MoF6", "gases_given_off_less_taken_up": {"MoF6(g)": -37, "MoF5(g)": 22, "SiF4(g)": 18, "SiF2(g)": 10, "MoF4(g)": 0.073}, "left_after_its_purge": {"F*": 18}, "change_in_solids": {"Mo(s)": 19, "MoSi2(s)": -5.0}}, {"dose": "SiH3Cl", "gases_given_off_less_taken_up": {"H2(g)": 140, "SiH3Cl(g)": -100, "SiCl2(g)": 19, "SiH2Cl2(g)": 8.5, "SiHCl3(g)": 8.2, "SiHF3(g)": 4.2, "SiCl4(g)": 4.1}, "left_after_its_purge": {"Si*": 18}, "change_in_solids": {"MoSi2(s)": 19, "Mo(s)": -19}}]}, "simulated_window_up_to_400_°C": {"rev-vdW-DF2": "none", "r²SCAN+rVV10": "none", "optB88-vdW": "none", "RPBE": "none", "agreement": "No functional has one.", "rev-vdW-DF2, if every adsorbate crowds every other": "none", "rev-vdW-DF2, if a metal atom can join or leave the film with one halogen, as at a kink": "none", "self-limited growth, without the window's other conditions": {"rev-vdW-DF2": "100 to 400 °C", "r²SCAN+rVV10": "125 to 400 °C", "optB88-vdW": "75 to 400 °C", "RPBE": "150 to 400 °C"}}}